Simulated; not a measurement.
{"material": "amorphous SiO₂/largely crystalline HfO₂ with an oxide layer of 75% Eu and 25% Rb", "family": "dipole layers between amorphous silica and largely crystalline hafnia", "design": {"dopant": "Rb", "codopant": "Eu", "share": 75}, "added_cations_1e14_per_cm2": {"Eu": 5.44, "Rb": 1.81}, "method": "Learned potentials made this structure. NEP89 quenched the two films, and PET-MAD relaxed them, and then, with every mass set to 25 u, melted the middle of the stack at 5000 K, held it at 3200 K for 4.5 ps, cooled it to 1400 K in 9 ps and then to 100 K, and relaxed it. r²SCAN in VASP at 420 eV (PAW, Γ point, dipole correction) then relaxed it for up to 12 steps, towards 0.12 eV/Å. Atoms tagged 0 stayed where the potentials put them, and those tagged 2 moved as one body. A threshold shift is the vacuum step of a blank, which is the same stack with a layer of HfO₂, less this stack's. The learned potential is poor for open 4f shells, so it melted Y in place of Eu, and only the DFT relaxation tells the two apart. There Eu is trivalent, with its 4f electrons held in the core, so their levels are left out of the gap. Our DFT code has no PAW file of Eu, Gd or Yb with 4f in the core, so VASP calculated these cells. The undoped ones are our DFT code's.", "check_against_measurements": "This method missed its check: for six elements, differences between mean shifts were 0.32 V off, where 0.25 was allowed and predicting no change gives 0.44. That supports a large change's direction, and not its size. The other quantities are unchecked. No measured shift was compared for Eu. No measured shift was compared for Rb.", "limits": "There is no silicon channel, gate metal or fixed charge, and the layer was put at the interface by hand. The potentials have no explicit long-range electrostatics. PET-MAD's energies favour large dipoles more than r²SCAN's do, so it probably exaggerates differences between layers. The slab's free faces can set its gap. The melt's height is fixed by an assumed volume for each oxide, which the added thickness mostly repeats.", "note": "This is one small glass. Its step scatters from glass to glass by 0.6 to 1.2 V, depending on the layer, so only the mean of many is a prediction. A state's shares are of its weight inside VASP's PAW spheres, and another division would give other shares.", "zero_of_the_shifts": "The blank only adds HfO₂ to HfO₂, which should shift nothing, yet its vacuum step lies 0.26 ± 0.05 V from that of the stack with no layer, for an unknown cause. So the zero of these shifts is unsure by about that much, and those from the blank were mostly more negative than the measured ones.", "threshold_shift_of_all_cells_V": {"mean": -0.809, "standard_error": 0.083, "cells": 127, "mean_from_the_stack_with_no_layer": -0.547}, "r2SCAN": {"vacuum_step_hafnia_less_silica_eV": 1.129, "slab_gap_eV": 2.915, "highest_filled_state_shares": {"O": 0.94, "Si": 0.0, "Hf": 0.06, "Eu": 0.0, "Rb": 0.0}, "lowest_empty_state_shares": {"O": 0.27, "Si": 0.08, "Hf": 0.1, "Eu": 0.54, "Rb": 0.01}, "threshold_shift_V": -2.751, "largest_force_left_eV_per_angstrom": 0.139, "dopants": {"Eu": {"effective_coordination_number": 5.05, "oxygen_bond_angstrom": 2.285, "share_of_its_oxygens_on_Si": 0.36, "share_of_its_oxygens_on_Hf": 0.71}, "Rb": {"effective_coordination_number": 5.49, "oxygen_bond_angstrom": 2.95, "share_of_its_oxygens_on_Si": 0.54, "share_of_its_oxygens_on_Hf": 0.54}}, "Si_O_Si_bridges": 44, "oxygens_on_one_Si": 8, "O_O_bonds": 0}, "structure_from_the_learned_potentials": {"cell_angstrom": [10.5, 10.5, 29.0], "elements": "O Si O Si O O O Si Si Si Si O O O O O O O Si O O O O O O O O Si Si O O O Si Si Si Si O O O O O Si O Si Si O O Si O O O Si Si Si O O Si O O O O O O O O O O Si Si O O Si O O O O Hf O Hf O Hf O O O O O O O Hf O O O O Hf O Hf Hf Hf Hf Hf O O O O O O O O Hf Hf O O O O O O O O Hf Hf O O Hf O Hf O O Hf O Hf O Hf O O Hf O Hf O Hf Hf O Hf O O O Eu Eu O Eu Eu O Eu O O O O O O Rb Eu O Rb", "tags": "111000110111011110001100110111010010110011110001111000000001000001000001122112111111121221121221221122221211112111222112122222222112112122121122111111111111111111", "positions_angstrom": [[7.92, 5.545, 12.615], [3.387, 1.961, 11.973], [6.539, 2.427, 9.897], [8.991, 2.382, 6.25], [5.299, 9.043, 7.15], [9.316, 6.219, 5.164], [2.505, 0.665, 12.611], [8.874, 0.826, 11.35], [4.609, 7.704, 7.732], [0.727, 5.291, 10.431], [6.308, 2.336, 11.509], [2.005, 10.19, 10.197], [9.418, 9.768, 7.512], [10.209, 1.549, 11.716], [6.957, 5.602, 9.584], [2.499, 6.878, 14.668], [4.301, 5.108, 9.497], [3.86, 3.095, 8.038], [1.38, 1.75, 6.609], [6.755, 5.609, 5.157], [1.694, 6.383, 11.114], [4.952, 7.597, 9.3], [10.026, 8.776, 5.163], [5.055, 3.831, 5.898], [6.141, 3.77, 12.169], [8.671, 0.942, 9.755], [8.08, 2.36, 7.604], [5.455, 6.146, 9.966], [9.508, 5.806, 12.728], [9.627, 7.261, 12.042], [10.437, 7.407, 7.362], [7.537, 1.436, 12.109], [5.292, 5.45, 5.83], [2.692, 6.386, 6.181], [2.645, 0.888, 9.297], [8.342, 5.941, 8.79], [5.302, 6.447, 11.505], [9.789, 5.6, 9.576], [0.071, 2.704, 6.523], [8.96, 0.892, 5.546], [1.744, 4.345, 9.525], [2.266, 9.746, 11.73], [10.449, 4.682, 11.892], [10.049, 8.662, 11.426], [9.948, 10.167, 6.014], [8.339, 5.241, 7.349], [8.464, 3.611, 5.331], [7.492, 1.564, 8.865], [8.851, 9.73, 11.731], [0.832, 9.192, 12.314], [4.967, 1.531, 12.0], [4.161, 2.634, 6.516], [5.199, 0.071, 7.664], [8.218, 5.172, 5.73], [0.951, 0.298, 6.011], [2.693, 2.35, 5.844], [10.4, 7.28, 5.731], [2.547, 5.174, 7.274], [3.906, 0.121, 8.643], [10.281, 8.632, 9.821], [8.208, 7.57, 8.631], [5.4, 6.366, 7.197], [3.919, 6.022, 5.147], [6.625, 0.3, 8.372], [1.715, 1.569, 8.173], [3.052, 2.013, 10.386], [4.995, 1.237, 6.538], [9.597, 8.398, 8.362], [3.162, 4.442, 8.602], [3.12, 7.67, 7.075], [1.366, 6.71, 5.33], [6.591, 4.881, 13.26], [5.65, 10.094, 17.84], [1.875, 9.767, 23.848], [1.876, 6.269, 23.853], [2.964, 4.099, 19.187], [1.08, 4.716, 18.895], [1.874, 2.767, 23.849], [3.914, 0.101, 16.992], [7.326, 8.012, 18.828], [3.507, 3.033, 17.218], [9.794, 0.816, 17.933], [1.308, 8.611, 16.73], [5.363, 6.383, 20.022], [4.99, 7.091, 17.131], [4.28, 4.52, 21.839], [5.618, 9.649, 20.287], [9.53, 4.525, 21.838], [3.026, 8.018, 23.424], [0.034, 3.475, 15.035], [9.787, 8.014, 18.287], [9.534, 8.017, 21.84], [3.299, 8.717, 18.377], [3.022, 1.018, 23.422], [6.801, 1.02, 22.036], [3.134, 7.596, 16.506], [0.44, 9.767, 22.319], [5.691, 6.269, 22.324], [5.337, 8.146, 18.956], [1.18, 8.119, 18.878], [9.527, 1.024, 21.836], [1.555, 4.52, 22.034], [9.566, 9.771, 23.787], [9.564, 2.772, 23.789], [0.76, 6.383, 19.965], [9.568, 6.269, 23.795], [1.449, 3.381, 17.212], [8.729, 2.937, 16.887], [0.227, 1.809, 16.533], [8.646, 2.866, 18.912], [6.805, 4.521, 22.033], [4.554, 1.724, 16.077], [10.461, 3.212, 19.63], [3.623, 9.309, 15.464], [4.276, 1.019, 21.839], [7.127, 6.269, 23.852], [4.317, 9.77, 23.797], [0.044, 0.86, 14.727], [4.808, 4.516, 19.729], [8.272, 1.02, 23.421], [3.484, 4.467, 15.797], [4.317, 6.267, 23.792], [8.276, 8.018, 23.423], [1.56, 8.019, 22.033], [3.023, 4.517, 23.423], [7.124, 2.771, 23.85], [6.807, 8.018, 22.035], [5.687, 2.77, 22.323], [7.126, 9.768, 23.85], [5.544, 0.949, 19.543], [3.827, 1.431, 18.61], [5.688, 9.768, 22.324], [7.957, 4.713, 19.127], [0.521, 9.558, 20.05], [0.437, 2.77, 22.32], [7.662, 6.019, 16.534], [8.274, 4.52, 23.422], [1.551, 1.018, 22.032], [8.874, 4.595, 15.731], [0.439, 6.27, 22.323], [5.723, 2.853, 20.248], [8.477, 6.461, 18.293], [4.282, 8.025, 21.842], [4.314, 2.769, 23.791], [3.402, 8.719, 12.111], [1.422, 5.19, 15.677], [0.715, 2.502, 13.223], [2.048, 6.227, 17.59], [8.963, 9.837, 19.33], [5.559, 5.284, 16.042], [7.536, 1.222, 19.243], [1.476, 9.716, 14.951], [5.376, 5.739, 13.88], [5.224, 4.006, 17.808], [7.179, 4.105, 14.632], [9.914, 5.808, 14.296], [10.087, 5.309, 17.303], [2.781, 3.207, 12.75], [7.121, 1.075, 15.322], [3.403, 6.573, 12.577], [2.014, 0.859, 16.467], [6.049, 9.192, 11.305]]}, "structure_after_r2SCAN": {"cell_angstrom": [10.5, 10.5, 29.0], "elements": "O Si O Si O O O Si Si Si Si O O O O O O O Si O O O O O O O O Si Si O O O Si Si Si Si O O O O O Si O Si Si O O Si O O O Si Si Si O O Si O O O O O O O O O O Si Si O O Si O O O O Hf O Hf O Hf O O O O O O O Hf O O O O Hf O Hf Hf Hf Hf Hf O O O O O O O O Hf Hf O O O O O O O O Hf Hf O O Hf O Hf O O Hf O Hf O Hf O O Hf O Hf O Hf Hf O Hf O O O Eu Eu O Eu Eu O Eu O O O O O O Rb Eu O Rb", "tags": "111000110111011110001100110111010010110011110001111000000001000001000001122112111111121221121221221122221211112111222112122222222112112122121122111111111111111111", "positions_angstrom": [[8.003, 5.467, 12.487], [3.446, 1.954, 11.963], [6.579, 2.433, 9.903], [8.991, 2.382, 6.25], [5.299, 9.043, 7.15], [9.316, 6.219, 5.164], [2.554, 0.659, 12.583], [8.932, 0.828, 11.336], [4.609, 7.704, 7.732], [0.737, 5.298, 10.393], [6.355, 2.308, 11.52], [1.989, 10.205, 10.179], [9.418, 9.768, 7.512], [10.265, 1.56, 11.683], [6.948, 5.583, 9.542], [2.656, 7.088, 14.668], [4.294, 5.116, 9.499], [3.86, 3.095, 8.038], [1.38, 1.75, 6.609], [6.755, 5.609, 5.157], [1.697, 6.424, 11.023], [4.954, 7.598, 9.292], [10.026, 8.776, 5.163], [5.055, 3.831, 5.898], [6.187, 3.719, 12.222], [8.698, 0.927, 9.737], [8.08, 2.36, 7.604], [5.467, 6.148, 9.95], [9.563, 5.812, 12.678], [9.64, 7.263, 11.979], [10.437, 7.407, 7.362], [7.595, 1.419, 12.093], [5.292, 5.45, 5.83], [2.692, 6.386, 6.181], [2.65, 0.898, 9.302], [8.342, 5.941, 8.79], [5.376, 6.468, 11.483], [9.789, 5.589, 9.545], [0.071, 2.704, 6.523], [8.96, 0.892, 5.546], [1.746, 4.328, 9.502], [2.299, 9.749, 11.7], [10.512, 4.694, 11.848], [10.095, 8.664, 11.403], [9.948, 10.167, 6.014], [8.339, 5.241, 7.349], [8.464, 3.611, 5.331], [7.507, 1.555, 8.872], [8.91, 9.736, 11.722], [0.878, 9.175, 12.287], [5.011, 1.488, 11.951], [4.161, 2.634, 6.516], [5.199, 0.071, 7.664], [8.218, 5.172, 5.73], [0.951, 0.298, 6.011], [2.693, 2.35, 5.844], [10.4, 7.28, 5.731], [2.547, 5.174, 7.274], [3.906, 0.121, 8.643], [10.305, 8.637, 9.794], [8.208, 7.57, 8.631], [5.4, 6.366, 7.197], [3.919, 6.022, 5.147], [6.625, 0.3, 8.372], [1.715, 1.569, 8.173], [3.081, 2.021, 10.377], [4.995, 1.237, 6.538], [9.597, 8.398, 8.362], [3.162, 4.442, 8.602], [3.12, 7.67, 7.075], [1.366, 6.71, 5.33], [6.717, 4.85, 13.259], [5.733, 10.284, 17.838], [2.173, 9.992, 23.775], [2.174, 6.494, 23.78], [3.212, 4.321, 19.178], [1.314, 4.876, 18.923], [2.172, 2.992, 23.776], [3.982, 0.286, 17.031], [7.499, 8.17, 18.684], [3.712, 3.243, 17.244], [9.959, 1.046, 18.054], [1.437, 8.682, 16.778], [5.639, 6.586, 19.978], [5.173, 7.314, 17.136], [4.578, 4.745, 21.766], [6.02, 9.86, 20.23], [9.828, 4.75, 21.765], [3.324, 8.243, 23.351], [0.189, 3.587, 15.092], [9.985, 8.159, 18.387], [9.832, 8.242, 21.766], [3.459, 8.872, 18.392], [3.32, 1.243, 23.348], [7.099, 1.245, 21.962], [3.306, 7.757, 16.555], [0.738, 9.992, 22.246], [5.989, 6.494, 22.25], [5.546, 8.364, 18.955], [1.381, 8.295, 18.932], [9.825, 1.249, 21.763], [1.853, 4.745, 21.961], [9.864, 9.996, 23.714], [9.862, 2.997, 23.716], [1.011, 6.549, 19.979], [9.866, 6.494, 23.722], [1.651, 3.509, 17.248], [8.91, 3.091, 16.931], [0.384, 1.951, 16.602], [8.862, 3.0, 18.952], [7.103, 4.746, 21.96], [4.607, 1.882, 16.073], [10.696, 3.385, 19.638], [3.754, 9.464, 15.515], [4.574, 1.244, 21.766], [7.425, 6.494, 23.779], [4.615, 9.995, 23.724], [0.092, 0.972, 14.807], [5.057, 4.73, 19.704], [8.57, 1.245, 23.348], [3.656, 4.655, 15.8], [4.615, 6.492, 23.719], [8.574, 8.243, 23.35], [1.858, 8.244, 21.96], [3.321, 4.742, 23.35], [7.422, 2.996, 23.777], [7.105, 8.243, 21.962], [5.985, 2.995, 22.25], [7.424, 9.993, 23.776], [5.694, 1.165, 19.546], [3.965, 1.639, 18.614], [5.986, 9.993, 22.251], [8.183, 4.868, 19.069], [0.766, 9.78, 20.03], [0.735, 2.995, 22.247], [7.901, 6.203, 16.483], [8.572, 4.745, 23.349], [1.849, 1.244, 21.959], [9.038, 4.696, 15.767], [0.737, 6.495, 22.25], [5.964, 3.064, 20.194], [8.69, 6.621, 18.259], [4.58, 8.25, 21.769], [4.612, 2.994, 23.718], [3.448, 8.718, 12.024], [1.56, 5.36, 15.679], [0.773, 2.539, 13.252], [2.254, 6.363, 17.62], [9.082, 9.968, 19.479], [5.766, 5.489, 16.045], [7.655, 1.419, 19.133], [1.567, 9.776, 14.964], [5.526, 5.768, 13.826], [5.442, 4.163, 17.787], [7.378, 4.181, 14.633], [9.984, 5.861, 14.228], [10.281, 5.469, 17.29], [2.884, 3.22, 12.738], [7.306, 1.05, 15.775], [3.446, 6.551, 12.568], [2.071, 0.907, 16.505], [6.117, 9.146, 11.492]]}, "run_times": ["melt and quench of 2 cells with the learned potential PET-MAD, 64 runs (162 atoms): 2,958 to 5,435 s each on 4 vCPUs (AMD EPYC, Intel Xeon).", "r²SCAN relaxation in VASP, 127 runs (162 atoms): 1,085 to 6,194 s each on 16 vCPUs (AMD EPYC, Intel Xeon).", "HSE06 single point in VASP, 4 runs (162 atoms): 1,265 to 1,934 s each on 16 vCPUs (AMD EPYC, Intel Xeon)."]}